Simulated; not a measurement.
{"formula": "CaEu2ReO6", "space_group": "P2_1/c", "property": "Bader charges", "method": {"name": "r²SCAN, with Bader's analysis of the density", "program": "our DFT code", "known_error": "In our tests on over 100 crystals, our DFT code's and VASP's mean charges of an element differed by 0.01 e in the median, and by about 0.3 e at most, in perchlorates, where our DFT code's match a calculation with all the electrons."}, "notes": ["A Bader charge is not an oxidation state: in a salt it's usually smaller, and in an alloy it also counts how the atoms share the space.", "Our own script averages the atoms' charges, and gives any maximum of the density on a bond between two like atoms of a non-metal or metalloid to those atoms.", "Electrons between the atoms, as in an electride, count as an atom's unless the density has a maximum there.", "The values leave out spin–orbit coupling.", "The remaining notes are on the crystal's structure and ground state.", "r²SCAN can make the volume of a compound of divalent Eu 5% too small.", "The magnetic orders were compared without spin–orbit coupling, which is strong on Re, and can change which is lowest.", "r²SCAN can give a metal moments that are too large, or that the real one lacks, and can choose the wrong order."], "caution": "The crystal's structure or ground state is in some doubt; see the notes after the results.", "structure": {"cell": {"a": 5.634, "b": 5.878, "c": 9.83, "beta": 124.56}, "sites": [["Ca", "2a", 0, 0, 0], ["Eu", "4e", 0.2683, 0.0583, 0.7507], ["Re", "2d", 0.5, 0, 0.5], ["O", "4e", 0.1652, 0.0401, 0.2713], ["O", "4e", 0.2736, 0.6822, 0.0528], ["O", "4e", 0.3851, 0.2213, 0.0612]], "relaxed_in": "r²SCAN", "starting_structure": "a calculated one from the Open Quantum Materials Database"}, "values": {"mean_charges_e": {"Ca": 1.55, "Eu": 1.81, "Re": 2.59, "O": -1.29}, "mean_basin_volumes_Å3": {"Ca": 10.9, "Eu": 16.6, "Re": 10.0, "O": 13.3}}, "ground_state": {"method": "r²SCAN", "program": "our DFT code", "energy_above_hull_meV_per_atom": 0, "magnetic_order": "ferromagnetic"}, "notes_on_the_results": {"notes": ["The remaining notes are on the crystal's structure and ground state.", "r²SCAN puts europium's filled 4f states too high, which often closes a gap, and then makes its magnetic order unreliable. In that functional the crystal's electrons nearly fill whole bands, so the real one may well be a semiconductor.", "Spin–orbit coupling takes the ground state's density of states at the Fermi level from 0.60 to 0.82 per eV per atom. So large a change may come from a sharp peak, and is then unreliable."]}, "run_times": {"this_property": ["Our DFT code, r²SCAN single point with Bader charges (20 atoms, 336 k-points, spin-polarised): 4.5 min on 16 vCPUs (Intel Xeon)."]}}